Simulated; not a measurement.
{"formula": "C3H5N13O2", "space_group": "C2/c", "property": "effective masses", "method": {"name": "r²SCAN+rVV10 without spin–orbit coupling or phonons, as the bare bands' conductivity masses, averaged over each edge's carriers at 300 K", "program": "The DFT code and BoltzTraP2 26.3.1"}, "notes": ["A carrier's mass is the harmonic mean over directions.", "The distance to the next band is the least at one k-point, among the states within 0.1 eV of the edge.", "Values are capped at 50 mₑ. A heavier mass is only rough, and the interpolation's noise can make it far too light.", "The remaining notes are on the crystal's structure and ground state.", "The gap in r²SCAN+rVV10 is typically 20 to 30% too narrow, by our tests."], "caution": "Some of these results are doubtful; see the notes after them.", "values": {"electron_mass_mₑ": 6.4, "electron_masses_by_direction_mₑ": {"along a": 3.7, "along b": 5.3, "normal to the ab plane": "over 50"}, "electron_density_of_states_mass_mₑ": 6.9, "effective_density_of_conduction_states_at_300_K_per_cm3": 4.5e+20, "conduction_bottom_at": "Γ", "distance_to_the_next_conduction_band_eV": 0.0, "hole_mass_mₑ": 2.4, "hole_masses_by_direction_mₑ": {"at 7° from the normal to the bc plane": 1.3, "at 7° from c": 2.5, "along b": 11}, "hole_density_of_states_mass_mₑ": 2.7, "effective_density_of_valence_states_at_300_K_per_cm3": 1.1e+20, "valence_top_at": "Γ", "distance_to_the_next_valence_band_eV": 0.02}, "structure": {"cell": {"a": 7.378, "b": 8.993, "c": 13.5, "beta": 98.65}, "sites": [["C", "4e", 0, 0.1323, 0.25], ["C", "8f", 0.0453, 0.4501, 0.9707], ["H", "4a", 0, 0, 0], ["H", "8f", 0.0833, 0.0737, 0.8018], ["H", "8f", 0.2445, 0.1974, 0.3487], ["O", "8f", 0.1473, 0.03, 0.4764], ["N", "4e", 0, 0.9862, 0.25], ["N", "8f", 0.0285, 0.3464, 0.5937], ["N", "8f", 0.0737, 0.3668, 0.2812], ["N", "8f", 0.1105, 0.283, 0.8694], ["N", "8f", 0.1223, 0.224, 0.3022], ["N", "8f", 0.2277, 0.4465, 0.9709], ["N", "8f", 0.233, 0.1582, 0.092]], "relaxed_in": "r²SCAN+rVV10", "starting_structure": "a calculated one from the Materials Cloud three-dimensional crystals database, as copied in the data set Massive Atomic Diversity"}, "ground_state": {"method": "r²SCAN+rVV10", "program": "dft", "energy_above_hull_meV_per_atom": 453, "magnetic_order": "none"}, "notes_on_the_results": {"notes": ["Electrons, whose edge lies at Γ: 3.69 mₑ along a, 5.31 along b and 120 normal to the ab plane, with a harmonic mean of 6.41. Their density-of-states mass, with all bands and valleys, is 6.87 mₑ. At the edge's own wavevector, the next band lies 0.02 eV higher. Among the states within 0.1 eV of the edge, that vertical distance falls to zero."], "on_the_method": {"known_error": "We have no test on bands as narrow as its electrons', whose masses depend strongly on the functional, and whose real carriers often hop as small polarons, while in our tests the holes' masses of nine semiconductors were 13% off HSE06's."}}, "run_times": {"this_property": ["r²SCAN+rVV10 single point with band energies, 6 runs (46 atoms, 24 k-points): from 11 s (bands at 44 k-points) to 70 s (bands at 320 k-points) on 16 vCPUs, summing to 3.0 min.", "BoltzTraP2, band interpolation and Boltzmann transport (46 atoms, 6 bands, 328 irreducible k-points): 17 s on 4 vCPUs (Intel Xeon).", "Together these used 49 vCPU-minutes."]}}